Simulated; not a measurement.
{"formula": "C7H7NO4", "space_group": "Pna2_1", "property": "effective masses", "method": {"name": "r²SCAN+rVV10 without spin–orbit coupling or phonons, as the bare bands' conductivity masses, averaged over each edge's carriers at 300 K", "program": "The DFT code and BoltzTraP2 26.3.1"}, "notes": ["A carrier's mass is the harmonic mean over directions.", "The distance to the next band is the least at one k-point, among the states within 0.1 eV of the edge.", "Values are capped at 50 mₑ. A heavier mass is only rough, and the interpolation's noise can make it far too light.", "The remaining notes are on the crystal's structure and ground state.", "In a crystal of molecules, the gap in r²SCAN+rVV10 was typically 35 to 45% narrower than by G₀W₀ in our tests."], "caution": "Some of these results are doubtful; see the notes after them.", "values": {"electron_mass_mₑ": 4.4, "electron_masses_by_direction_mₑ": {"along a": 1.9, "along b": 8.6, "along c": 18}, "electron_density_of_states_mass_mₑ": 5.3, "effective_density_of_conduction_states_at_300_K_per_cm3": 3.1e+20, "conduction_bottom_at": "Γ", "distance_to_the_next_conduction_band_eV": 0.0, "hole_mass_mₑ": 8.8, "hole_masses_by_direction_mₑ": {"along c": 4.7, "along b": 8.5, "along a": "over 50"}, "hole_density_of_states_mass_mₑ": 8.7, "effective_density_of_valence_states_at_300_K_per_cm3": 6.4e+20, "valence_top_at": "Γ", "distance_to_the_next_valence_band_eV": 0.0}, "structure": {"cell": {"a": 13.887, "b": 13.022, "c": 3.87}, "sites": [["C", "4a", 0.0119, 0.1326, 0], ["C", "4a", 0.0198, 0.6598, 0.378], ["C", "4a", 0.0687, 0.8194, 0.6346], ["C", "4a", 0.0648, 0.2954, 0.7507], ["C", "4a", 0.0787, 0.1905, 0.8141], ["C", "4a", 0.085, 0.7156, 0.5737], ["C", "4a", 0.1944, 0.4127, 0.7277], ["H", "4a", -0.0053, 0.5343, 0.1274], ["H", "4a", 0.0253, 0.0518, 0.0416], ["H", "4a", 0.1193, 0.8631, 0.7883], ["H", "4a", 0.1485, 0.6776, 0.6744], ["H", "4a", 0.1614, 0.4623, 0.9218], ["H", "4a", 0.2301, 0.4591, 0.532], ["H", "4a", 0.2455, 0.3605, 0.8495], ["O", "4a", 0.039, 0.5598, 0.3062], ["O", "4a", 0.1216, 0.3542, 0.5457], ["O", "4a", 0.1539, 0.0438, 0.6249], ["O", "4a", 0.2332, 0.1866, 0.5949], ["N", "4a", 0.1609, 0.1372, 0.6693]], "relaxed_in": "r²SCAN+rVV10", "starting_structure": "a measured one from the Crystallography Open Database"}, "ground_state": {"method": "r²SCAN+rVV10", "program": "dft", "energy_above_hull_meV_per_atom": 433, "magnetic_order": "none"}, "notes_on_the_results": {"notes": ["Holes, whose edge lies at Γ: 4.71 mₑ along c, 8.52 along b and 90 along a, with a harmonic mean of 8.80. Their density-of-states mass, with all bands and valleys, is 8.66 mₑ. Two bands meet at the edge, to within 5 meV.", "A check of the slopes at some points suggests that the interpolation makes the electrons about 9% too light."], "on_the_method": {"known_error": "We have no test on crystals of molecules or on bands as narrow as its electrons' and holes', whose masses depend strongly on the functional, and whose real carriers often hop as small polarons."}}, "run_times": {"this_property": ["r²SCAN+rVV10 single point with band energies, 5 runs (76 atoms, 12 k-points): from 31 s (bands at 28 k-points) to 4.3 min (bands at 175 k-points) on 16 vCPUs, summing to 13 min.", "BoltzTraP2, band interpolation and Boltzmann transport (76 atoms, 8 bands, 418 irreducible k-points): 4 s on 4 vCPUs (Intel Xeon).", "Together these used 3.4 vCPU-hours."]}}